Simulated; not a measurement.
{"formula": "C10H18CdN4O8", "space_group": "C2/m", "property": "electric field gradients and quadrupole couplings", "method": {"name": "r²SCAN+rVV10", "program": "dft", "known_error": "In our tests on 74 crystals, 83 quadrupole couplings of various elements lay typically 10% from the measured ones, and within 25% four times in five, though small ones can be far off."}, "notes": ["The gradients are for atoms at rest. Vzz is the tensor's principal value of largest size. A coupling is the size of eQVzz/h, for the isotope's tabulated quadrupole moment Q (Stone, IAEA, INDC(NDS)-0833, 2021). A site's number counts its element's sites in the structure's order.", "Our tests had no ²H, and no ¹⁴N in a molecule. Where water or a CH₃, NH₃ or NH₄ group turns, a measured coupling is an average, and can be far smaller.", "The remaining notes are on the crystal's structure and ground state.", "In a crystal of molecules, the gap in r²SCAN+rVV10 was typically 35 to 45% narrower than by G₀W₀ in our tests."], "caution": "Some of these results are doubtful; see the notes after them.", "structure": {"cell": {"a": 15.171, "b": 7.017, "c": 7.296, "beta": 111.88}, "sites": [["N", "4i", 0.1376, 0, 0.2799], ["N", "4i", 0.2277, 0, 0.2834], ["H", "4i", 0.0838, 0, 0.5048], ["H", "4i", 0.2389, 0, 0.1521], ["H", "4i", 0.4083, 0, 0.3693], ["H", "8j", 0.0699, 0.3755, 0.4062], ["H", "8j", 0.0878, 0.3288, 0.932], ["H", "8j", 0.1268, 0.1556, 0.8502], ["Cd", "2a", 0, 0, 0], ["C", "4i", 0.1463, 0, 0.4676], ["C", "4i", 0.2426, 0, 0.5934], ["C", "4i", 0.2828, 0, 0.8092], ["C", "4i", 0.2931, 0, 0.4673], ["C", "4i", 0.3958, 0, 0.5068], ["O", "4i", 0.2256, 0, 0.9008], ["O", "4i", 0.3721, 0, 0.8955], ["O", "8j", 0.0677, 0.2146, 0.8469]], "relaxed_in": "r²SCAN+rVV10", "starting_structure": "a measured one from the Crystallography Open Database"}, "values": {"sites": {"N1": {"Vzz_1e21_V_per_m2": 7.72, "asymmetry": 0.64, "Vzz_axis": "at 56° to its shortest bond (to C)", "isotope": "14N", "quadrupole_coupling_size_MHz": 3.82, "highest_NQR_line_MHz": 3.47}, "N2": {"Vzz_1e21_V_per_m2": 6.0, "asymmetry": 0.88, "Vzz_axis": "towards a neighbouring N", "isotope": "14N", "quadrupole_coupling_size_MHz": 2.96, "highest_NQR_line_MHz": 2.88}, "H1": {"Vzz_1e21_V_per_m2": 2.94, "asymmetry": 0.07, "isotope": "2H", "quadrupole_coupling_size_MHz": 0.203, "highest_NQR_line_MHz": 0.156}, "H2": {"Vzz_1e21_V_per_m2": 2.59, "asymmetry": 0.22, "isotope": "2H", "quadrupole_coupling_size_MHz": 0.179, "highest_NQR_line_MHz": 0.144}, "H3": {"Vzz_1e21_V_per_m2": 2.82, "asymmetry": 0.07, "isotope": "2H", "quadrupole_coupling_size_MHz": 0.195, "highest_NQR_line_MHz": 0.149}, "H4": {"Vzz_1e21_V_per_m2": 2.74, "asymmetry": 0.04, "isotope": "2H", "quadrupole_coupling_size_MHz": 0.189, "highest_NQR_line_MHz": 0.144}, "H5": {"Vzz_1e21_V_per_m2": 3.08, "asymmetry": 0.12, "isotope": "2H", "quadrupole_coupling_size_MHz": 0.213, "highest_NQR_line_MHz": 0.166}, "H6": {"Vzz_1e21_V_per_m2": 3.43, "asymmetry": 0.1, "isotope": "2H", "quadrupole_coupling_size_MHz": 0.237, "highest_NQR_line_MHz": 0.184}, "Cd": {"Vzz_1e21_V_per_m2": 6.48, "asymmetry": 0.96}, "C1": {"Vzz_1e21_V_per_m2": 2.15, "asymmetry": 0.93}, "C2": {"Vzz_1e21_V_per_m2": 0.55, "asymmetry": 0.05}, "C3": {"Vzz_1e21_V_per_m2": 3.74, "asymmetry": 0.39}, "C4": {"Vzz_1e21_V_per_m2": -2.85, "asymmetry": 0.71}, "C5": {"Vzz_1e21_V_per_m2": 1.38, "asymmetry": 0.07}, "O1": {"Vzz_1e21_V_per_m2": -12.0, "asymmetry": 0.78, "isotope": "17O", "quadrupole_coupling_size_MHz": 7.43, "highest_NQR_line_MHz": 2.04}, "O2": {"Vzz_1e21_V_per_m2": -13.4, "asymmetry": 0.52, "isotope": "17O", "quadrupole_coupling_size_MHz": 8.31, "highest_NQR_line_MHz": 2.38}, "O3": {"Vzz_1e21_V_per_m2": -11.9, "asymmetry": 0.85, "isotope": "17O", "quadrupole_coupling_size_MHz": 7.37, "highest_NQR_line_MHz": 2.0}}}, "ground_state": {"method": "r²SCAN+rVV10", "program": "dft", "energy_above_hull_meV_per_atom": 132, "magnetic_order": "none"}, "notes_on_the_results": {"notes": ["By Löwdin's projections, N1's p orbital along the axis of Vzz holds 1.01 electrons, and the two across it 1.43 each on average; N2's p orbital along the axis of Vzz holds 1.07 electrons, and the two across it 1.40 each on average. These counts move charge from anions to cations, so they compare only between sites with like neighbours, and to about 0.03 electron. In our tests such counts followed large changes of a gradient, but not always those of about 10%.", "Where the asymmetry is near 1, Vzz's sign and axis say little.", "The remaining notes are on the crystal's structure and ground state.", "The crystal's relaxation began in space group P-1 with 41 atoms in the primitive cell, and ended within 0.03 Å of the higher symmetry of space group C2/m."]}, "run_times": {"this_property": ["r²SCAN+rVV10 single point with electric field gradients (41 atoms, 120 k-points): 25 s on 16 vCPUs (Intel Xeon).", "r²SCAN+rVV10 single point (41 atoms, 120 k-points): 37 s on 16 vCPUs (Intel Xeon).", "Together these used 17 vCPU-minutes."]}}